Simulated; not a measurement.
{"formula": "ScNb", "space_group": "P2_1/m", "property": "optical response and colour of a metal", "method": {"name": "r²SCAN", "program": "dft", "known_error": "In our tests on 21 metals, its reflectance near 633 nm missed the measured one by 4 percentage points in the median, but by 19 to 28 in copper, TiN and AuAl₂, and in an earlier test by 38 in VN."}, "notes": ["The spectrum is that of independent particles, without local fields or spin–orbit coupling. The free electrons' damping isn't calculated, but taken as 0.1 eV. The transitions between bands are smeared by 0.1 eV, and their lifetimes, which would smooth peaks and dips, are left out.", "A reflectance is a flat surface's at normal incidence, and the colour is that of its mirror reflection in daylight. They and ε are means over polarisations. The film is free-standing and has that mean ε, and the sunlight is AM1.5G. The sphere is far smaller than the wavelength, and a value for a range is a mean over photon energy.", "The lowest plasmon is taken as the first energy at which ε₁ rises through zero with an ε₂ under 2, or under 5 if that zero is sharp. The strongest peak of energy loss can lie far higher. Over 8 eV ε₁ often grazes zero, so the plasmon can be many eV wide, and another zero could have counted. Its energy hasn't been tested against measurement."], "values": {"unscreened_plasma_energy_of_free_electrons_eV": 3.07, "least_unscreened_plasma_energy_over_polarisations_eV": 2.54, "polarisation_of_plasmon_and_onset": "in the direction in which the crystal conducts best", "lowest_plasmon_eV": 8.88, "interband_onset_eV": null, "reflectance_percent": {"450 nm": 62, "550 nm": 61, "633 nm": 61, "650 nm": 61}, "permittivity_at_633_nm": {"ε1": 0.12, "ε2": 32}, "interband_ε2": {"0.5 eV": 50, "0.75 eV": 51, "1 eV": 37, "1.25 eV": 35, "1.5 eV": 43, "2 eV": 32, "3 eV": 17, "5 eV": 7.8}, "colour_CIELAB": {"L*": 83, "a*": 0, "b*": 0, "C*": 0}, "sunlight_absorbed_by_an_opaque_piece_percent": 38, "daylight_through_a_10_nm_film_percent": 15, "width_of_hyperbolic_range_eV": 0.0, "absorption_of_a_small_sphere_in_water_um2_per_um3": {"400 to 700 nm": 11, "700 to 1350 nm": 3.3}, "mean_interband_ε2_from_800_to_2500_nm": 42}, "structure": {"cell": {"a": 2.985, "b": 4.784, "c": 5.958, "beta": 103.62}, "sites": [["Sc", "2e", 0.1799, 0.25, 0.3546], ["Nb", "2e", 0.4212, 0.25, 0.8813]], "relaxed_in": "r²SCAN", "starting_structure": "a calculated one from the Alexandria database"}, "ground_state": {"method": "r²SCAN", "program": "dft", "energy_above_hull_meV_per_atom": 105, "magnetic_order": "none"}, "notes_on_the_results": {"notes": ["The free electrons' plasma energy is 3.07 eV (3.5 along a, 3.1 along b and 2.5 perpendicular to the ab plane). The plasmon is given for light polarised in the direction in which the crystal conducts best. That polarisation's ε₁ first rises through zero at 0.82 eV, but with an ε₂ of 38 that is too damped to count as a plasmon. The lowest zero that is sharp, or has little loss, is the plasmon at 8.88 eV.", "Up to 8 eV, the mean ε₂ of the transitions between bands has local peaks of 43 at 1.5 eV and 3.3 at 7.5 eV. For light polarised in the direction in which the crystal conducts best, the ε₂ of the transitions between bands is already over 1 at 0.3 eV, the lowest energy that is looked at, so no onset is given. A clear window, in which it stays under 1 just above the plasmon, is looked for only where the plasmon lies under 5 eV.", "At 633 nm, by axis, ε is −3.6 + 31i along b, −0.67 + 33i at 35° from a and 4.6 + 31i at 49° from c. Depending on the polarisation, the reflectance runs from 59 to 62%, a contrast of 4 points by the unrounded values.", "The absorption of a small sphere of it in water has no strong, clear peak between 0.5 and 5 eV, but rises to 66 μm² per μm³ by 5 eV. The sphere's plasmon needs ε₁ near −3.5 and a small ε₂.", "From 0.35 eV to 1.23 eV, ε₁ is negative for one polarisation and positive for another, and that is the widest of several such stretches. But to count as hyperbolic it has to be larger in size than ε₂ in both, and no such range is 0.05 eV wide. Within that stretch it comes nearest at 0.48 eV, where ε is −23 + 69i nearly perpendicular to the bc plane and 24 + 24i at 4° from c."]}, "run_times": {"this_property": ["r²SCAN single point with independent-particle optics (4 atoms, 720 k-points, 360-point k-mesh for the optics, 70 bands, k·p interpolation between the k-points): 44 s on 4 vCPUs (Intel Xeon)."]}}